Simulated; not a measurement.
{"formula": "UO2Br", "space_group": "Cmcm", "property": "surface energy and band edges", "of": {"face": "(0 1 0)", "termination": "Br, with UO at 2.17 Å beneath it as cut"}, "method": {"name": "r²SCAN+rVV10 on a slab", "program": "dft", "known_error": "Magnets with a gap are untested, and on ten faces of other crystals ionisation energies were on average 0.8 eV too low in r²SCAN and 0.4 eV off in HSE06, and up to 1.7 and 1.1 too low."}, "notes": ["The slab was started in the crystal's magnetic order, and no other was tried at the face.", "Its f electrons can settle in other orbitals than the crystal's, which isn't checked directly. In our tests that moved a metal's surface energy by about 0.1 J/m², and made an oxide's far too high.", "Layers, chains or molecules can stay where the learned potential left them, with forces under the limit, so the outer atoms' moves are unsure.", "The moments are sizes, for each element's outermost atoms, however deep those lie. Each is within a sphere whose radius is about 0.4 of its atom's shortest bond, so a change in that bond at the face changes the value by that alone.", "The cut breaks no bond between nearest neighbours.", "The slab's atoms weren't shaken in DFT, so any distortion that orders the orbitals at the face may have been missed. In our tests with a U on six faces whose ions have a choice of orbitals, shaking lowered two surface energies, by 12 and 23%.", "The slab is bare and stoichiometric. A learned potential (PET-OMat) chose its cut and starting positions, from which r²SCAN+rVV10 relaxed it, with its middle held. A reconstruction may have been missed.", "The remaining notes are on the crystal's structure and ground state.", "A partly filled 5f shell has several states in r²SCAN, and a calculation can end in one that is up to 0.1 eV per atom above the lowest, with another gap and another ranking of the magnetic orders.", "The ground state's moments on uranium are the spins alone, without the orbital moments that spin–orbit coupling brings. The real moments on uranium, and their order, may be quite different, or they may vanish.", "r²SCAN puts the filled 5f levels of uranium too high and the empty ones too low, so the real gap may be much wider than r²SCAN's, as it was by 1.5 to 2 eV in our tests of three dioxides.", "With spin–orbit coupling a gap in r²SCAN+rVV10 is usually too narrow, so it needn't be nearer the real one than the gap without.", "r²SCAN+rVV10 can choose the wrong magnetic order, or give one to a crystal that really has none."], "caution": "The crystal's structure or ground state is in some doubt; see the notes after the results.", "structure": {"cell": {"a": 4.114, "b": 20.158, "c": 4.001}, "sites": [["U", "4c", 0, 0.078, 0.25], ["O", "4c", 0, 0.5778, 0.25], ["O", "4c", 0, 0.9641, 0.25], ["Br", "4c", 0, 0.8143, 0.25]], "relaxed_in": "r²SCAN+rVV10", "starting_structure": "a measured one from the Crystallography Open Database", "slab": {"atoms": 48, "thickness_A": 30.2, "surface_cell": {"a": 5.74, "b": 5.74, "gamma": 88.4}}}, "values": {"surface_energy_J_per_m2": 0.12, "cleavage_energy_meV_per_A2": 14.7, "ionisation_energy_eV": 6.77, "electron_affinity_eV": 5.76, "gap_at_face_eV": 1.01, "tensile_surface_stress_averaged_over_directions_N_per_m": 0.1, "outer_atoms_move_out_from_slab_middle_A": {"Br": 0.01}, "moment_within_spheres_of_topmost_atoms_μB": {"U": 0.87}, "their_moment_within_spheres_in_the_crystal_μB": {"U": 0.87}}, "ground_state": {"method": "r²SCAN+rVV10", "program": "dft", "energy_above_hull_meV_per_atom": 0, "magnetic_order": "antiferromagnetic"}, "notes_on_the_results": {"notes": ["A calculation of the band edges in HSE06 failed.", "The values leave out spin–orbit coupling, which takes the crystal's gap from 1.01 to 0.80 eV, and can move both band edges.", "The remaining notes are on the crystal's structure and ground state.", "In its magnetic order, a distortion shifts atoms by up to 0.06 Å, which is averaged out in the structure that is given."]}, "run_times": {"this_property": ["The learned potential PET-OMat, first guess at the structure, which DFT may not use (16 atoms): 10 s on 4 vCPUs (AMD EPYC).", "The learned potential PET-OMat, screening and relaxations of candidate slabs, 2 runs: 4.2 min (at most 200 atoms, 1 face) and 8.7 min (at most 96 atoms, 14 faces) on 16 vCPUs (AMD EPYC).", "r²SCAN+rVV10 relaxation in a fixed cell, 2 runs (9 k-points, spin-polarised, cell with vacuum): 28 s (32 atoms, 4 steps) and 36 s (48 atoms, 2 steps) on 16 vCPUs (AMD EPYC).", "r²SCAN+rVV10 single point, 4 runs (spin-polarised): from 14 s (16 atoms, 48 k-points) to 53 s (48 atoms, 16 k-points, cell with vacuum) on 16 vCPUs (AMD EPYC), summing to 1.9 min.", "r²SCAN+rVV10 single point with band energies, 2 runs (spin-polarised): 11 s (16 atoms, 24 k-points, bands at 1 k-point) and 2.0 min (48 atoms, 16 k-points, bands at 38 k-points, cell with vacuum) on 16 vCPUs (AMD EPYC).", "HSE06 single point with band energies, 2 runs (16 atoms, 24 k-points, bands at 3 k-points, spin-polarised): 7.1 to 7.6 min each on 16 vCPUs (AMD EPYC).", "PBEsol+U single point, 2 runs (16 atoms, 8 k-points, spin-polarised): 16 to 39 s each on 4 vCPUs (AMD EPYC).", "PBEsol+U search for the lowest filling of the orbitals (16 atoms, 8 k-points, spin-polarised, light settings): 53 s on 4 vCPUs (AMD EPYC).", "HSE06 single point, with its SCF unconverged, 2 runs (32 atoms, 9 k-points, spin-polarised, cell with vacuum): 3.0 to 4.9 min each on 16 vCPUs (AMD EPYC).", "Together these used 11 vCPU-hours."]}}